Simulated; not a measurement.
{"formula": "BaNiCr2O8", "space_group": "R-3", "property": "phonon spectrum", "method": {"name": "harmonic phonons by finite displacements in r²SCAN+U", "program": "The DFT code for the forces and phonopy 4.13 for the interpolation, with our own scripts for the force constants and sums", "known_error": "In our tests of r²SCAN on magnetic insulators, mostly with a U, the highest optical frequency at Γ, without any longitudinal shift, was typically 1% from the measured one and at worst 35% (17 crystals), and the entropy, which lacks the spins' part, up to 22% too low (4)."}, "notes": ["The force constants are from frozen waves at 4 distinct wavevectors, on a superlattice that is at least 10 Å across.", "The LO–TO splitting is from Born charges and ε∞ found by perturbation theory with PBEsol+U, on the crystal as relaxed in PBEsol+U, with a U of 2.8 eV on Cr and 6.2 eV on Ni, so the longitudinal modes and the highest frequency are less sure than the rest.", "The optical frequencies at Γ are without the shift of the longitudinal modes.", "The sums over the modes are given whether or not the crystal survives to each temperature, and leave out anharmonicity, thermal expansion and the spins' part.", "An instability between the calculated wavevectors could be missed, as could a weak one to a uniform strain.", "The Debye temperature is that of a Debye spectrum with the same mean frequency, and can lie far from the usual one, which rests on the sound waves.", "The dispersion's lines are in the reciprocal axes of the conventional cell, and run from Γ up to the wave that doubles the primitive cell. A point with * is interpolated, which is least sure for the lowest branches, and can make a real mode imaginary. At ζ = 0 the longitudinal modes have their shift for that direction.", "Wavevectors q are in the reciprocal axes of the conventional cell.", "The remaining notes are on the crystal's structure and ground state.", "In our tests on oxides of divalent Mn or Ni, the gap in r²SCAN with a U was mostly too narrow, by up to 1.8 eV.", "r²SCAN+U can choose the wrong magnetic order, or give one to a crystal that really has none."], "caution": "The crystal's structure or ground state is in some doubt; see the notes after the results.", "values": {"has_imaginary_modes": false, "highest_frequency_cm-1": 987, "optical_frequencies_at_gamma_cm-1": [93, 93, 97, 131, 131, 153, 153, 177, 194, 194, 204, 236, 236, 291, 296, 367, 367, 385, 385, 398, 402, 429, 429, 439, 439, 895, 902, 902, 905, 905, 906, 906, 951], "highest_longitudinal_frequency_at_gamma_cm-1": 979, "frequencies_at_zone_boundary_cm-1": {"q = (0, 1/2, 1)": [56, 69, 82, 103, 116, 124, 138, 148, 154, 175, 178, 189, 190, 210, 228, 230, 237, 293, 352, 361, 373, 387, 396, 398, 425, 437, 442, 463, 898, 902, 903, 908, 914, 923, 941, 987], "q = (0, 0, 3/2)": [61, 61, 69, 69, 77, 83, 124, 124, 162, 162, 178, 186, 186, 217, 240, 240, 289, 301, 377, 377, 378, 378, 402, 409, 420, 420, 446, 446, 901, 901, 905, 905, 906, 906, 951, 966], "q = (1/2, 0, 1/2)": [61, 72, 90, 106, 112, 131, 145, 151, 165, 169, 172, 186, 189, 193, 221, 226, 247, 294, 356, 366, 370, 389, 391, 393, 426, 435, 452, 453, 902, 903, 908, 909, 913, 924, 941, 983]}, "dispersion_cm-1": {"(ζ, 0, 0)": {"ζ = 0": [0, 0, 0, 93, 97, 109, 131, 131, 153, 156, 177, 194, 194, 204, 236, 267, 291, 296, 367, 368, 385, 385, 398, 402, 429, 429, 439, 444, 895, 902, 902, 905, 906, 906, 951, 979], "ζ = 3/4*": [48, 54, 73, 100, 109, 112, 131, 146, 153, 162, 178, 180, 193, 216, 227, 236, 273, 287, 369, 370, 372, 384, 391, 399, 425, 436, 444, 453, 900, 900, 905, 906, 916, 923, 935, 979], "ζ = 3/2": [56, 69, 82, 103, 116, 124, 138, 148, 154, 175, 178, 189, 190, 210, 228, 230, 237, 293, 352, 361, 373, 387, 396, 398, 425, 437, 442, 463, 898, 902, 903, 908, 914, 923, 941, 987]}, "(ζ, ζ, 0)": {"ζ = 0": [0, 0, 0, 93, 97, 109, 131, 131, 153, 156, 177, 194, 194, 204, 236, 267, 291, 296, 367, 368, 385, 385, 398, 402, 429, 429, 439, 444, 895, 902, 902, 905, 906, 906, 951, 979], "ζ = 1/3*": [58, 81, 82, 109, 122, 131, 139, 150, 157, 170, 176, 178, 186, 203, 203, 244, 265, 266, 363, 369, 370, 386, 391, 393, 430, 434, 450, 452, 899, 901, 906, 907, 927, 931, 932, 980], "ζ = 1/2": [56, 69, 82, 103, 116, 124, 138, 148, 154, 175, 178, 189, 190, 210, 228, 230, 237, 293, 352, 361, 373, 387, 396, 398, 425, 437, 442, 463, 898, 902, 903, 908, 914, 923, 941, 987]}, "(0, 0, ζ)": {"ζ = 0": [0, 0, 0, 93, 93, 115, 131, 131, 153, 153, 177, 194, 194, 213, 236, 236, 291, 304, 367, 367, 385, 385, 398, 413, 429, 429, 439, 439, 902, 902, 905, 905, 906, 906, 951, 959], "ζ = 3/4*": [34, 34, 41, 86, 86, 107, 127, 127, 158, 158, 177, 190, 190, 215, 238, 238, 290, 303, 370, 370, 383, 383, 400, 411, 424, 424, 443, 443, 902, 902, 905, 905, 905, 906, 951, 963], "ζ = 3/2": [61, 61, 69, 69, 77, 83, 124, 124, 162, 162, 178, 186, 186, 217, 240, 240, 289, 301, 377, 377, 378, 378, 402, 409, 420, 420, 446, 446, 901, 901, 905, 905, 906, 906, 951, 966]}}, "density_of_states": {"bin_width_cm-1": 50, "percent_of_modes": [1, 10, 11, 15, 8, 5, 0, 16, 9, 3, 0, 0, 0, 0, 0, 0, 0, 2, 17, 3]}, "mean_frequency_cm-1": 397, "mean_frequency_by_element_cm-1": {"Ba": 82, "Ni": 209, "Cr": 452, "O": 447}, "debye_temperature_of_the_mean_frequency_K": 762, "widest_gap_cm-1": 429, "branch_groups": [{"branches": 18, "range_cm-1": [0, 304], "kinetic_energy_percent": {"O": 51, "Ba": 17, "Cr": 17, "Ni": 16}}, {"branches": 6, "range_cm-1": [352, 413], "kinetic_energy_percent": {"O": 92}}, {"branches": 4, "range_cm-1": [420, 463], "kinetic_energy_percent": {"O": 81, "Cr": 17}}, {"branches": 7, "range_cm-1": [892, 951], "kinetic_energy_percent": {"O": 76, "Cr": 24}}, {"branches": 1, "range_cm-1": [959, 987], "kinetic_energy_percent": {"O": 69, "Cr": 31}}], "zero_point_energy_meV_per_atom": 73.9, "vibrational_free_energy_meV_per_atom": {"50 K": 74, "100 K": 72, "200 K": 61, "298 K": 43, "600 K": -47, "1000 K": -219}, "vibrational_entropy_J_per_K_mol_atoms": {"50 K": 1.8, "100 K": 6.0, "200 K": 14.3, "298 K": 20.9, "600 K": 35.3, "1000 K": 47.2}, "isochoric_heat_capacity_J_per_K_mol_atoms": {"50 K": 3.7, "100 K": 8.8, "200 K": 14.9, "298 K": 18.2, "600 K": 22.5, "1000 K": 23.9}, "isochoric_specific_heat_at_298_K_J_per_g_K": 0.51, "mean_on_site_force_constant_N_per_m": {"Ba": 65, "Ni": 177, "Cr": 995, "O": 269}, "rms_displacement_along_one_axis_at_298_K_Å": {"Ba": 0.104, "Ni": 0.082, "Cr": 0.078, "O": 0.103}, "rms_displacement_along_one_axis_at_0_K_Å": {"Ba": 0.041, "Ni": 0.042, "Cr": 0.039, "O": 0.062}, "rms_displacement_by_axis_at_298_K_Å": {"Ba": {"c": 0.116, "perpendicular to c": 0.098}, "Ni": {"c": 0.09, "perpendicular to c": 0.077}, "Cr": {"c": 0.084, "perpendicular to c": 0.075}, "O": {"c": 0.11, "perpendicular to c": 0.1}}}, "structure": {"cell": {"a": 5.009, "c": 21.837}, "sites": [["Ba", "3a", 0, 0, 0], ["Ni", "3b", 0, 0, 0.5], ["Cr", "6c", 0, 0, 0.2427], ["O", "6c", 0, 0, 0.318], ["O", "18f", 0.0106, 0.3618, 0.8879]], "relaxed_in": "r²SCAN+U (U = 2.4 eV on Ni and 1 eV on Cr)", "starting_structure": "a calculated one from the Alexandria database"}, "ground_state": {"method": "r²SCAN+U", "program": "dft", "energy_above_hull_meV_per_atom": 31, "magnetic_order": "ferromagnetic", "kind_of_order_is_decided_in_this_method": false}, "notes_on_the_results": {"notes": ["The zone's boundary is listed only where a wave doubles the cell. The softest mode there has 81% of its kinetic energy on Ba, and moves the atoms mostly along c. Ba moves furthest.", "The forces are those of its calculated ferromagnetic order at 0 K.", "The remaining notes are on the crystal's structure and ground state.", "The magnetic order is undecided, since the lowest states are too close to rank with confidence."]}, "run_times": {"this_property": ["r²SCAN+U single point (12 atoms, 128 k-points, spin-polarised): 23 s on 4 vCPUs (AMD EPYC).", "r²SCAN+U single point, 59 runs (spin-polarised): from 15 s (12 atoms, 128 k-points) to 55 s (24 atoms, 64 k-points) on 16 vCPUs (AMD EPYC), summing to 36 min.", "PBEsol+U single point, 2 runs (12 atoms, spin-polarised): 11 s (81 k-points) and 21 s (256 k-points) on 4 vCPUs (AMD EPYC).", "PBEsol+U relaxation (12 atoms, 81 k-points, spin-polarised, 6 steps): 15 s on 4 vCPUs (AMD EPYC).", "PBEsol+U single point with band energies, 2 runs (12 atoms, 256 k-points, spin-polarised): 14 s (bands at 80 k-points) and 15 s (bands at 77 k-points) on 16 vCPUs (AMD EPYC).", "PBEsol+U DFPT permittivity and Born charges with their ground state (12 atoms, 108 k-points, further k-points of its own for the field's response, spin-polarised): 25 s on 16 vCPUs (AMD EPYC).", "phonopy, phonon spectrum and thermal properties from given force constants (12 atoms): 6 s on 4 vCPUs (AMD EPYC).", "phonopy, phonon density of states from given force constants (12 atoms): 4 s on 4 vCPUs (AMD EPYC).", "phonopy, phonon dispersion from given force constants (12 atoms): 2 s on 4 vCPUs (AMD EPYC).", "Together these used 10 vCPU-hours."]}}